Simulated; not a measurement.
{"formula": "RaMn3(PO4)3", "space_group": "Imma", "property": "electric field gradients and quadrupole couplings", "method": {"name": "r²SCAN+U (U = 1.7 eV on Mn)", "program": "dft", "known_error": "In our tests on 74 crystals, none a known magnet or with a U, 83 quadrupole couplings lay typically 10% from the measured ones, but small ones can be far off, and in four salts with nearly degenerate d orbitals Fe's Mössbauer splittings were mostly 1.6 to 3 times too large."}, "notes": ["The gradients are for atoms at rest. Vzz is the tensor's principal value of largest size. A coupling is the size of eQVzz/h, for the isotope's tabulated quadrupole moment Q (Stone, IAEA, INDC(NDS)-0833, 2021). A site's number counts its element's sites in the structure's order.", "We haven't compared a gradient at Ra with measurement, so the known error doesn't cover it.", "The gradients are those of the magnetic state, whose order, uneven filling of the orbitals or slight distortion can give a site a gradient or an asymmetry that the structure's symmetry forbids. Where it makes a site's atoms differ, the largest is given. An NQR line leaves out the hyperfine field of that order, which would split it.", "The values leave out spin–orbit coupling.", "The remaining notes are on the crystal's structure and ground state.", "Nearly all the compounds of Ra from which the hull is built are copies of like elements' compounds, so a missing competing phase is likelier than usual.", "In our tests on oxides of divalent Mn or Ni, the gap in r²SCAN with a U was mostly too narrow, by up to 1.8 eV.", "r²SCAN+U can choose the wrong magnetic order, or give one to a crystal that really has none."], "caution": "Some of these results are doubtful; see the notes after them.", "values": {"sites": {"Ra": {"Vzz_1e21_V_per_m2": 22.6, "asymmetry": 0.08}, "Mn1": {"Vzz_1e21_V_per_m2": 2.78, "asymmetry": 0.67, "Vzz_axis": "at 48° to its shortest bond (to O)", "isotope": "55Mn", "quadrupole_coupling_size_MHz": 22.2, "highest_NQR_line_MHz": 6.2}, "Mn2": {"Vzz_1e21_V_per_m2": 2.72, "asymmetry": 1.0, "isotope": "55Mn", "quadrupole_coupling_size_MHz": 21.7, "highest_NQR_line_MHz": 5.73}, "P1": {"Vzz_1e21_V_per_m2": -1.9, "asymmetry": 0.45}, "P2": {"Vzz_1e21_V_per_m2": -3.53, "asymmetry": 0.64}, "O1": {"Vzz_1e21_V_per_m2": 8.97, "asymmetry": 0.29, "isotope": "17O", "quadrupole_coupling_size_MHz": 5.55, "highest_NQR_line_MHz": 1.64}, "O2": {"Vzz_1e21_V_per_m2": 7.77, "asymmetry": 0.47, "isotope": "17O", "quadrupole_coupling_size_MHz": 4.81, "highest_NQR_line_MHz": 1.39}, "O3": {"Vzz_1e21_V_per_m2": 9.16, "asymmetry": 0.94, "isotope": "17O", "quadrupole_coupling_size_MHz": 5.67, "highest_NQR_line_MHz": 1.51}, "O4": {"Vzz_1e21_V_per_m2": 9.1, "asymmetry": 0.24, "isotope": "17O", "quadrupole_coupling_size_MHz": 5.64, "highest_NQR_line_MHz": 1.67}}}, "structure": {"cell": {"a": 10.454, "b": 14.042, "c": 6.791}, "sites": [["Ra", "4e", 0, 0.25, 0.3815], ["Mn", "4a", 0, 0, 0], ["Mn", "8g", 0.25, 0.6321, 0.25], ["P", "4e", 0, 0.25, 0.8935], ["P", "8g", 0.25, 0.0694, 0.25], ["O", "8h", 0, 0.1594, 0.0172], ["O", "8i", 0.1189, 0.25, 0.7555], ["O", "16j", 0.1378, 0.0025, 0.7989], ["O", "16j", 0.2142, 0.1288, 0.4286]], "relaxed_in": "r²SCAN+U (U = 1.7 eV on Mn)", "starting_structure": "a guess, made by putting other elements into another crystal's structure, with its cell estimated from like compounds, by learned potentials and a fit to DFT's volumes"}, "ground_state": {"method": "r²SCAN+U", "program": "dft", "energy_above_hull_meV_per_atom": 0, "magnetic_order": "ferromagnetic", "kind_of_order_is_decided_in_this_method": false}, "notes_on_the_results": {"notes": ["By Löwdin's projections, Mn1's d orbitals hold 4.96 electrons, and dxy + dx²−y² − (dxz + dyz)/2 − dz² is +0.18, with z along the axis of Vzz; Mn2's d orbitals hold 5.18 electrons, and dxy + dx²−y² − (dxz + dyz)/2 − dz² is +0.02, with z along the axis of Vzz. These counts move charge from anions to cations, so they compare only between sites with like neighbours, and to about 0.03 electron. A positive imbalance makes Vzz more positive, but uneven p orbitals, which aren't counted, often outweigh it.", "Where the asymmetry is near 1, Vzz's sign and axis say little.", "The remaining notes are on the crystal's structure and ground state.", "The magnetic order is undecided, since the lowest states are too close to rank with confidence.", "The gap depends on the order: in r²SCAN+U and on the same k-points, another state, with opposed spins and no net moment, has a gap that is 0.10 eV wider.", "The electrons with a U may settle in several states, and this is the lowest that a search found in this cell.", "The ground state's band edges weren't searched for again with spin–orbit coupling, so its gap with that may be too wide."]}, "run_times": {"this_property": ["r²SCAN+U single point with electric field gradients (38 atoms, 96 k-points, spin-polarised): 79 s on 16 vCPUs (Intel Xeon).", "r²SCAN+U single point (38 atoms, 96 k-points, spin-polarised): 97 s on 16 vCPUs (Intel Xeon).", "Together these used 47 vCPU-minutes."]}}